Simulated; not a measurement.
{"formula": "FrAgPuS3", "space_group": "Cmcm", "property": "magnetic ground state among collinear orders", "method": {"name": "r²SCAN+rVV10", "program": "dft", "known_error": "On compounds of Ce, Yb and the actinides in our tests, it told rightly whether a magnet has a net moment or is an antiferromagnet in 29 of 41, and gave moments to 30 of 43 that have no magnetic order."}, "notes": ["The moments are spins alone, and a site's is that within a sphere whose radius is about 0.4 of its atom's shortest bond.", "A label such as S1 counts that element's sites, in the structure's order.", "The values with spin–orbit coupling rest on a further run, with no atom moved and the spins started along c. All the others leave it out. A small change in an actinide's spin doesn't show that the coupling matters little.", "Nearly all the compounds of Fr from which the hull is built are copies of like elements' compounds, so a missing competing phase is likelier than usual.", "A partly filled 5f shell has several states in r²SCAN, and a calculation can end in one that is up to 0.1 eV per atom above the lowest, with another gap and another ranking of the magnetic orders.", "The moments on plutonium are the spins alone, without the orbital moment, which opposes the spin and is usually as large or larger. The real moments on plutonium, and their order, may be quite different, or they may vanish. With five 5f electrons plutonium's real moment is about 1 μB at most, and with six it is zero, so a larger spin here doesn't mean a larger real moment.", "r²SCAN puts the filled 5f levels of plutonium too high and the empty ones too low, so the real gap may be much wider than r²SCAN's."], "caution": "Some of these results are doubtful; see the notes after them.", "values": {"magnetic_order": "ferromagnetic", "kind_of_order_is_decided_in_this_method": false, "net_moment_μB_per_formula_unit": 4.0, "magnetisation_T": 0.28, "site_moments_μB": {"Ag": -0.05, "Pu": 4.12, "S1": -0.1, "S2": -0.09}, "with_spin_orbit": {"sizes_of_spin_moments_μB": {"Pu": 3.91}, "net_spin_moment_μB_per_formula_unit": 3.86}, "without_it_on_the_same_k_points": {"sizes_of_spin_moments_μB": {"Pu": 4.12}, "net_spin_moment_μB_per_formula_unit": 4.0}, "list_of_orders": [{"order": "spins opposed in none of the Pu–Pu pairs at 4.12 Å, none at 5.25 Å and all at 7.96 Å", "energy_meV_per_magnetic_atom": -0.4}, {"order": "parallel spins", "energy_meV_per_magnetic_atom": 0}, {"order": "spins opposed in half of the Pu–Pu pairs at 4.12 Å, none at 5.25 Å and 3/4 at 7.96 Å", "energy_meV_per_magnetic_atom": 9.6}, {"order": "spins opposed in none of the Pu–Pu pairs at 4.12 Å, half at 5.25 Å and all at 7.96 Å", "energy_meV_per_magnetic_atom": 10.7}, {"order": "spins opposed in none of the Pu–Pu pairs at 4.12 Å, all at 5.25 Å and all at 7.96 Å", "energy_meV_per_magnetic_atom": 20}]}, "structure": {"cell": {"a": 4.125, "b": 15.369, "c": 10.494}, "sites": [["Fr", "4c", 0, 0.2586, 0.25], ["Ag", "4c", 0, 0.5446, 0.25], ["Pu", "4a", 0, 0, 0], ["S", "4c", 0, 0.9476, 0.25], ["S", "8f", 0, 0.3868, 0.5371]], "relaxed_in": "r²SCAN+rVV10", "starting_structure": "a guess, made by putting other elements into another crystal's structure, with its cell estimated from like compounds, by learned potentials and a fit to DFT's volumes"}, "ground_state": {"method": "r²SCAN+rVV10", "program": "dft", "energy_above_hull_meV_per_atom": 0}, "notes_on_the_results": {"notes": ["By their coarse meshes of k-points, the list's energies can be several meV off.", "The magnetic order is undecided, since the lowest states are too close to rank with confidence. One of them has opposed spins and no net moment, and the values are for another. The pairs that S bridges at over 140° are Pu–S–Pu at 5.25 Å (146°).", "No state is clearly lower than this one, of those found from ten collinear starts. The list's distances and energies, per Pu, are from rougher runs with fewer k-points, on the structure relaxed from parallel spins. With the full k-points, and relaxed only where that promised a gain, the best other state lies 0.1 meV per Pu lower. That is so slight that parallel spins are shown by convention. The list leaves out further states, from +10.8 up."]}}